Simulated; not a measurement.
{"formula": "Pb5(AsO4)3Cl", "space_group": "P6_3/m", "property": "electric field gradients and quadrupole couplings", "method": {"name": "r²SCAN", "program": "dft", "known_error": "In our tests on 74 crystals, 83 quadrupole couplings of various elements lay typically 10% from the measured ones, and within 25% four times in five, though small ones can be far off."}, "notes": ["The gradients are for atoms at rest. Vzz is the tensor's principal value of largest size. A coupling is the size of eQVzz/h, for the isotope's tabulated quadrupole moment Q (Stone, IAEA, INDC(NDS)-0833, 2021). A site's number counts its element's sites in the structure's order.", "Spin–orbit coupling is left out, which can move the gradients at and beside Pb. In our tests it moved some heavy elements' by next to nothing, and Bi's in Bi₂Se₃ by over half.", "We haven't compared a gradient at Pb1 and Pb2 with measurement, so the known error doesn't cover it.", "The remaining notes are on the crystal's structure and ground state.", "The gap in r²SCAN is typically 20 to 30% too narrow, by our tests.", "With spin–orbit coupling a gap in r²SCAN is usually too narrow, so it needn't be nearer the real one than the gap without."], "caution": "The crystal's structure or ground state is in some doubt; see the notes after the results.", "values": {"sites": {"Pb1": {"Vzz_1e21_V_per_m2": -6.96, "asymmetry": 0.0}, "Pb2": {"Vzz_1e21_V_per_m2": -15.4, "asymmetry": 0.6}, "As": {"Vzz_1e21_V_per_m2": 2.78, "asymmetry": 0.61, "isotope": "75As", "quadrupole_coupling_size_MHz": 20.9, "highest_NQR_line_MHz": 11.1}, "O1": {"Vzz_1e21_V_per_m2": 12.8, "asymmetry": 0.16, "isotope": "17O", "quadrupole_coupling_size_MHz": 7.91, "highest_NQR_line_MHz": 2.36}, "O2": {"Vzz_1e21_V_per_m2": 11.0, "asymmetry": 0.28, "isotope": "17O", "quadrupole_coupling_size_MHz": 6.82, "highest_NQR_line_MHz": 2.02}, "O3": {"Vzz_1e21_V_per_m2": 11.7, "asymmetry": 0.19, "isotope": "17O", "quadrupole_coupling_size_MHz": 7.26, "highest_NQR_line_MHz": 2.16}, "Cl": {"Vzz_1e21_V_per_m2": 1.2, "asymmetry": 0.0, "Vzz_axis": "along c", "isotope": "35Cl", "quadrupole_coupling_size_MHz": 2.37, "highest_NQR_line_MHz": 1.18}}}, "structure": {"cell": {"a": 10.334, "c": 7.372}, "sites": [["Pb", "4f", "1/3", "2/3", 0.0062], ["Pb", "6h", 0.2561, 0.0159, 0.25], ["As", "6h", 0.4102, 0.382, 0.25], ["O", "6h", 0.1585, 0.662, 0.25], ["O", "6h", 0.5185, 0.1198, 0.25], ["O", "12i", 0.092, 0.3594, 0.5673], ["Cl", "2b", 0, 0, 0]], "relaxed_in": "r²SCAN", "starting_structure": "a measured one from the Crystallography Open Database"}, "ground_state": {"method": "r²SCAN", "program": "dft", "energy_above_hull_meV_per_atom": 0, "magnetic_order": "none"}, "notes_on_the_results": {"notes": ["By Löwdin's projections, Cl's p orbital along the axis of Vzz holds 1.83 electrons, and the two across it 1.84 each on average. These counts move charge from anions to cations, so they compare only between sites with like neighbours, and to about 0.03 electron. In our tests an imbalance of under 0.2 electron followed the gradient poorly.", "The remaining notes are on the crystal's structure and ground state.", "The ground state's band edges weren't searched for again with spin–orbit coupling, so its gap with that may be too wide."]}, "run_times": {"this_property": ["r²SCAN single point with electric field gradients (42 atoms, 80 k-points): 16 s on 16 vCPUs (AMD EPYC).", "r²SCAN single point (42 atoms, 80 k-points): 23 s on 16 vCPUs (AMD EPYC).", "Together these used 10 vCPU-minutes."]}}